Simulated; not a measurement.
{"formula": "Mg2PdZnGa", "space_group": "P2_1/m", "property": "relaxed structure and formation energy", "method": {"name": "r²SCAN", "program": "dft", "known_error": "On alloys and other crystals with few anions or none in our tests, it missed measured formation enthalpies by 0.05 eV per atom and volumes by 1.5% on average. Its competing phases and elements may have used any of our builds. Put on one zero, their energies agreed within 0.13 meV per atom in nine of ten, but about one magnetic run in fifty ended in another state."}, "notes": ["A learned potential took the relaxation's first steps, and DFT finished it. No distortion of lower symmetry was looked for, except any that an order of spins or orbitals brings, so the crystal may be unstable against one.", "The hull is built from a list of measured and predicted phases of these elements, in the same method. Most of those were relaxed by a learned potential and then loosely by DFT, which in a few left the potential's cell as it was.", "In our tests the cohesive energies of 22 transition metals missed by 0.4 eV per atom on average, and a compound carries its elements' errors in proportion.", "The states at the Fermi level are averaged over about 0.1 eV.", "A label such as Mg1 counts that element's sites, in the structure's order.", "Our list of phases has no other structure of this formula, so none was compared."], "values": {"formation_energy_eV_per_atom": -0.383, "energy_above_hull_meV_per_atom": 59, "cohesive_energy_eV_per_atom": 2.75, "band_gap_eV": 0.0, "states_at_fermi_level_per_eV_per_atom": 0.25, "unenhanced_sommerfeld_coefficient_mJ_per_K2_per_mol_of_atoms": 0.6, "density_g_per_cm3": 5.68, "volume_Å3_per_atom": 16.96, "magnetic_order": "none", "dimensions_of_bonding": 3, "is_polar": false, "nearest_neighbours_Å": {"Pd–Ga": 2.54, "Zn–Ga": 2.6, "Mg–Zn": 2.69, "Mg–Ga": 2.8}, "neighbours": {"Mg1": "3 Ga (1 at 2.80 and 2 at 2.94 Å), 3 Pd (1 at 2.84 and 2 at 2.89 Å), 3 Zn (1 at 2.89 and 2 at 2.92 Å) and 6 Mg at 3.10 to 3.55 Å", "Mg2": "3 Zn (1 at 2.69 and 2 at 2.77 Å), 3 Pd (2 at 2.75 and 1 at 2.80 Å), 6 Mg (3 at 2.94 to 3.10 and 3 at 3.51 to 3.55 Å) and 1 Ga at 2.98 Å", "Pd": "3 Ga (1 at 2.54 and 2 at 2.61 Å), 6 Mg at 2.75 to 2.89 Å and 1 Zn at 2.85 Å", "Zn": "1 Ga at 2.60 Å, 2 Zn at 2.63 Å, 6 Mg at 2.69 to 2.92 Å and 1 Pd at 2.85 Å", "Ga": "3 Pd (1 at 2.54 and 2 at 2.61 Å), 1 Zn at 2.60 Å, 2 Ga at 2.79 Å and 4 Mg (1 at 2.80, 2 at 2.94 and 1 at 2.98 Å)"}, "lowest_mixture_of_other_formulas": [{"formula": "Mg2PdGa", "space_group": "P6_3/mmc", "share_of_atoms": 0.4, "formation_energy_eV_per_atom": -0.504, "structure_is_from": "OQMD"}, {"formula": "Mg2PdZn3", "space_group": "R-3m", "share_of_atoms": 0.4, "formation_energy_eV_per_atom": -0.409, "structure_is_from": "Alexandria"}, {"formula": "Mg2PdGa3", "space_group": "P6_3/mmc", "share_of_atoms": 0.2, "formation_energy_eV_per_atom": -0.386, "structure_is_from": "Alexandria"}], "energy_above_that_mixture_meV_per_atom": 59}, "structure": {"cell": {"a": 5.825, "b": 4.289, "c": 7.396, "beta": 113.37}, "sites": [["Mg", "2e", 0.0284, 0.25, 0.1907], ["Mg", "2e", 0.6044, 0.25, 0.4199], ["Pd", "2e", 0.6375, 0.25, 0.8082], ["Zn", "2e", 0.1068, 0.25, 0.6011], ["Ga", "2e", 0.3391, 0.25, 0.9829]], "relaxed_in": "r²SCAN", "before_relaxation": {"source": "a calculated one from the Alexandria database", "space_group": "P2_1/m", "cell": {"a": 6.206, "b": 4.239, "c": 7.049, "beta": 108.85}, "sites": [["Mg", "2e", 0.0332, 0.25, 0.1809], ["Mg", "2e", 0.6005, 0.25, 0.3906], ["Pd", "2e", 0.6715, 0.25, 0.8102], ["Zn", "2e", 0.057, 0.25, 0.603], ["Ga", "2e", 0.3405, 0.25, 0.9568]]}}, "notes_on_the_results": {"notes": ["The formation energy is relative to hcp Mg, fcc Pd (ferromagnetic in r²SCAN, unlike the real metal; the moments lower that metal by about 10 meV per Pd atom), hcp Zn and α-Ga.", "No lower state came from starting with parallel spins."]}, "run_times": {"relaxation_and_ground_state": ["The learned potential PET-MAD, first guess at the structure, which DFT may not use (10 atoms): 15 s on 4 vCPUs (AMD EPYC).", "r²SCAN single point, 2 runs (10 atoms): 11 s (54 k-points, spin-polarised) and 13 s (200 k-points, light settings) on 4 vCPUs (AMD EPYC).", "r²SCAN single point, 3 runs (10 atoms): from 9 s (200 k-points, spin-polarised, light settings) to 13 s (504 k-points) on 16 vCPUs (AMD EPYC), summing to 32 s.", "r²SCAN relaxation, 2 runs (10 atoms, 240 k-points): 13 s (6 steps) and 21 s (10 steps) on 16 vCPUs (AMD EPYC).", "r²SCAN single point with band energies (10 atoms, 270 k-points, bands at 366 k-points): 12 s on 16 vCPUs (AMD EPYC).", "Together these used 23 vCPU-minutes."]}}